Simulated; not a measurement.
{"formula": "Ag3TeSe2", "space_group": "P2_1/m", "property": "Bader charges", "method": {"name": "r²SCAN+rVV10, with Bader's analysis of the density", "program": "our DFT code", "known_error": "In our tests on over 100 crystals, our DFT code's and VASP's mean charges of an element differed by 0.01 e in the median, and by about 0.3 e at most, in perchlorates, where our DFT code's match a calculation with all the electrons."}, "notes": ["Sites are numbered by element in the order of the structure's list, and are given only where an element's atoms differ by 0.05 e or more.", "A Bader charge is not an oxidation state: in a salt it's usually smaller, and in an alloy it also counts how the atoms share the space.", "Our own script averages the atoms' charges, and gives any maximum of the density on a bond between two like atoms of a non-metal or metalloid to those atoms.", "Electrons between the atoms, as in an electride, count as an atom's unless the density has a maximum there.", "The values leave out spin–orbit coupling."], "values": {"mean_charges_e": {"Ag": 0.27, "Te": 0.19, "Se": -0.49}, "charges_of_unlike_sites_e": {"Ag1": 0.31, "Ag2": 0.17, "Ag3": 0.32, "Se1": -0.52, "Se2": -0.47}, "mean_basin_volumes_Å3": {"Ag": 20.4, "Te": 30.9, "Se": 26.8}}, "structure": {"cell": {"a": 7.438, "b": 4.438, "c": 9.333, "beta": 108.77}, "sites": [["Ag", "2e", 0.0415, 0.25, 0.1105], ["Ag", "2e", 0.0646, 0.25, 0.4381], ["Ag", "2e", 0.4417, 0.25, 0.9015], ["Te", "2e", 0.7084, 0.25, 0.517], ["Se", "2e", 0.7249, 0.25, 0.1974], ["Se", "2e", 0.7584, 0.25, 0.8151]], "relaxed_in": "r²SCAN+rVV10", "starting_structure": "a calculated one from the Alexandria database"}, "ground_state": {"method": "r²SCAN+rVV10", "program": "our DFT code", "energy_above_hull_meV_per_atom": 68, "magnetic_order": "none"}, "notes_on_the_results": {"notes": ["The remaining notes are on the crystal's structure and ground state.", "The crystal's relaxation began in space group P-1 with 12 atoms in the primitive cell, and ended within 0.03 Å of the higher symmetry of space group P2_1/m."]}, "run_times": {"this_property": ["Our DFT code, r²SCAN+rVV10 single point with Bader charges (12 atoms, 336 k-points): 37 s on 16 vCPUs (AMD EPYC)."]}}